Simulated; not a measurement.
{"formula": "SnO2", "space_group": "P4_2/mnm", "property": "point defect", "of": {"defect": "Pd on Sn's site"}, "method": {"name": "r²SCAN supercell at one k-point, searched from several starting structures in PBEsol, corrected for its size, and set against HSE06's band edges, with the energies of the states that are stable or nearly so from a larger supercell of 144 atoms", "program": "VASP 6.6.1, with our DFT code for the band edges and the permittivity, and pydefect 0.10.1 for the correction", "known_error": "Twenty-nine levels of Ti to Cu, nearly all in tetrahedral semiconductors, were 0.2 eV from measured ones on average, but both in gaps of over 3.5 eV were 0.8 too high; formation energies were 0.5 eV off for Schottky and Frenkel pairs, nearly all in halides, and a like calculation of neutral oxygen vacancies was 0.8 eV off; those tests had no larger supercell and no 4d or 5d guest."}, "notes": ["Charges from +2 to −4 were calculated, in a supercell of 72 atoms whose images lie 9.5 Å apart. There, at one mean-value k-point, away from Γ, VASP relaxed 29 defect structures with PBEsol, and then, with r²SCAN, the best at each charge that the defect held. A relaxation stops, often at its first step in the second functional, once it is predicted to gain under 4 meV more in the first or 8 meV in the second, and that gain is counted. One that runs out of steps may have up to 50 meV left. The size correction (after Kumagai and Oba) uses a static permittivity of 9.6 to 11.9 by axis.", "O₂ is taken as no richer than at 1000 K and 1 bar, and all else is at 0 K.", "The remaining notes are on the crystal's structure and ground state.", "The gap of an oxide of Zn, Cd, In or tetravalent Sn in r²SCAN is often half the real one."], "caution": "Some of these results are doubtful; see the notes after them.", "values": {"host_band_gap_eV": 2.84, "stable_charges": [1, 0], "further_charges_may_be_stable": true, "transition_levels": [{"charges": "+1/0", "above_valence_band_eV": 0.74, "below_conduction_band_eV": 2.1}], "formation_energy_with_fermi_level_at_valence_band_top_eV": {"+1": 0.41, "0": 1.15, "-1": 4.25}, "formation_energy_with_fermi_level_in_mid_gap_eV": 1.15, "growth_for_these_energies": {"favours_the_defect": "most", "chemical_potentials_from_elements_at_0_K_eV": {"Pd": -0.07, "Sn": -3.41}, "in_equilibrium_with": ["O₂ gas at 1000 K and 1 bar", "solid PdO from the Materials Project"]}, "unpaired_electrons": {"+1": 1, "0": 0}, "capture_of_a_carrier": {"charge_before": 1, "captures": "electron", "zero_phonon_line_eV": 2.1, "relaxation_energy_eV": 0.47, "mean_phonon_energy_meV": 72, "huang_rhys_factor": 6.5, "classical_barrier_to_nonradiative_capture_eV": 1.44, "emission_peak_if_radiative_eV": 1.64, "emission_width_at_300_K_eV": 0.46}}, "structure": {"cell": {"a": 4.76, "c": 3.201}, "sites": [["Sn", "2a", 0, 0, 0], ["O", "4f", 0.3059, 0.3059, 0]], "relaxed_in": "r²SCAN", "starting_structure": "a measured one from the Crystallography Open Database"}, "ground_state": {"method": "r²SCAN", "program": "our DFT code", "energy_above_hull_meV_per_atom": 0, "magnetic_order": "none"}, "notes_on_the_results": {"notes": ["Aligned by the mean electrostatic potential, HSE06's valence-band top lies 0.90 eV below r²SCAN's, and its conduction-band bottom 0.15 eV above r²SCAN's, whose gap is 1.80 eV with the supercell's settings. These values leave out spin–orbit coupling, which hardly changes the ground state's gap. Unless it is said below, a deep level stays put while those edges move, so its depth changes by that edge's shift.", "With r²SCAN, VASP also relaxed the states that are stable or nearly so in a larger supercell, of 144 atoms whose images lie 13.5 Å apart, and corrected them likewise. That changed their energies by 0.00 eV at +1, +0.01 eV at 0 and +0.06 eV at −1. The results include those changes, while the structures, the relaxation that follows a capture and any other state's energy are the first cell's. Counting from the valence-band top, the first cell alone gave (+1/0) at 0.73 eV.", "No negative state was found to be stable in the gap (though the crossing (0/−1) lies only 0.27 eV inside the conduction band).", "At a charge of 0, it has 6 O at 2.02 Å, where Sn had 6 O at 2.06 Å. At a charge of +1, with one unpaired electron and 56% of the atoms' spin on one Pd and two O, it has 6 O at 1.98 to 2.00 Å, where Sn had 6 O at 2.06 Å.", "At a charge of +1 the defect can capture an electron from the conduction-band bottom, which frees 2.10 eV. The atoms then move, by 0.8 amu^½ Å in mass-weighted distance, and give 0.47 eV to phonons, so the emission peaks at 1.64 eV. Of that relaxation, 0.29 eV is the correction for the cell's size, mostly for the ions' polarisation beyond it. The motion and its forces are only those within the cell. By the forces that set off that motion, the phonons' mean energy is 72 meV, and so the Huang–Rhys factor is 6.5. That makes the band 0.43 eV wide at half its height in the cold, and 0.46 eV at 300 K. The two states' parabolas cross 1.4 eV up, which is the classical barrier to capture without light. Any error in HSE06's gap passes into these energies. Stiff modes rule the phonons' mean energy, so the Huang–Rhys factor is a lower bound. This isn't the light of a transition within Pd's own d or f shells, which wasn't calculated. In our tests in GaN, this method's emission peaks were 0.15 to 0.9 eV too low.", "Where Pd has a partly filled d or f shell, its levels are less sure, since r²SCAN misplaces such a shell. At a charge of +2 a state with two unpaired electrons lay lowest in PBEsol, but had some of its charge in a band. So the one that was kept, with no unpaired electrons, may be an excited state, and that charge more stable than it seems.", "With the Fermi level at the valence-band top, the formation energy is 1.57 eV at a charge of +2 and 7.87 eV at −2. By these runs those charges are never stable, and in a larger cell the defect may not keep them.", "The level (+1/0) lies inside r²SCAN's own valence band, and would leave the gap if it moved with that edge to HSE06's. Each charge's spin was chosen at a k-point that splits degenerate levels, and in PBEsol unless another came close there, so a higher one may be the true one. Only the nearest neighbours are listed, so longer bonds may be left out. HSE06 often makes so wide a gap too narrow, by a few tenths of an eV or, in the widest, by over 2 eV, so levels may lie further from one edge or both than is given, and one just inside the true gap may be missed. The edges' error also passes into the formation energies of charged states, and of those with a shallow or localised carrier.", "The functionals r²SCAN, HSE06 and DD-RSH-CAM agree that this defect can turn positive (a donor level), but not on whether it can also turn negative (an acceptor level): in r²SCAN it is stable at a charge of +1 and 0; in HSE06 at +1, 0 and −1; in DD-RSH-CAM at +2, +1, 0, −1 and −2. A level counts here however deep it is, and needn't dope the crystal. In HSE06 a state at a disputed charge isn't counted, so that difference may not be real. Further charges may be stable in r²SCAN and HSE06. Of the levels that can be compared, (+1/0) differs most: r²SCAN, HSE06 and DD-RSH-CAM put it 26%, 7% and 36% of the way up their gaps, and differ by 29% of the gap. These results aren't independent: each hybrid starts from r²SCAN's structures and spins and tries no other charge, and r²SCAN takes HSE06's band edges.", "Across a series of dopants on Sn's site in this crystal, r²SCAN, HSE06 and DD-RSH-CAM only partly agree on the trend of the levels that all three give as values. Among 12 dopants, 15 pairs of those levels have the same charges and lie at least 5% of the gap apart in some functional, and all three put 10 of these pairs in the same order. That leaves out any level that one of them doesn't settle, on which they may agree less. On whether a dopant can turn positive, negative, both or neither anywhere in the gap, they agree for 8 of the 12 whose stable charges all three give."]}, "run_times": {"this_property": ["Our DFT code, r²SCAN single point (6 atoms, 175 k-points): 2 s on 4 vCPUs (AMD EPYC).", "Our DFT code, HSE06 single point (6 atoms, 175 k-points): 9 s on 16 vCPUs (AMD EPYC).", "Our DFT code, r²SCAN single point with band energies (6 atoms, 250 k-points, bands at 4 k-points): 5 s on 4 vCPUs (AMD EPYC).", "Our DFT code, r²SCAN DFPT Γ-point phonons, permittivity and Born charges with their ground state (6 atoms, 192 k-points, further k-points of its own for the field's response): 4 s on one H100 GPU.", "pydefect, finite-size charge corrections, 31 runs: 2 to 3 s each on 4 vCPUs, summing to 78 s.", "Its runs, timed or not, include those on the perfect crystal, and any on an element, but not those behind its hull of competing phases."]}}